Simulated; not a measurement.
{"material": "amorphous Sb₄₅Ge₂₅Te₁₆Se₁₄", "family": "selector and phase-change alloys", "design": {"base": "Sb", "second": "Se", "second_percent": 14, "third": "Ge", "third_percent": 25, "fourth": "Te", "fourth_percent": 16}, "nominal_atomic_percent": {"Ge": 25.0, "Sb": 45.0, "Se": 14.0, "Te": 16.0}, "method": "One cell of this glass, which learned potentials quenched from the melt and DFT then relaxed. One cell's values scatter about the glass's. The melts were cooled under a load, which was chosen to bring six trial glasses near their measured densities. So fast a quench leaves more disorder than a real glass has, and the composition may really crystallise or unmix. VASP then calculated the cells in r²SCAN+rVV10 at one k-point, without spin. A cell counts as relaxed if no force is over 0.15 eV/Å. A learned potential proposes how the ions follow a strain or a field, and directions in which it slides are pinned. That can leave one cell's modulus a fifth too high. The moduli are Voigt's averages, an upper bound. Neighbours are counted within 0.4 Å of the sum of their covalent radii but not across four-membered rings, and their means are over the atoms. The mean bond length averages each kind of bond's median. The formation energy is from the elements' crystals and molecules, whose runs had their own cutoff and k-meshes, with no correction. The electrons' responses are plain r²SCAN's. The spectrum is of independent electrons on a finer mesh, with the empty bands raised by HSE06's shift. Tauc's line is fitted where α is 100,000 to 400,000 per cm. The index is at 1550 nm, from that spectrum alone. The index leaves out the defects' absorption, below the Tauc gap or under 0.25 eV in r²SCAN. A nearly gapless cell's index can be a fifth from the others'.", "check_against_measurements": {"summary": "Against measurements on chalcogenide films and glasses, this method's mean error, and its root-mean-square error in a change, were: density 3% low and 4% (32 cases, and 1 with no value); Young's modulus 14% low and 20% (32 cases); index 7% high and 11% (18 cases); dielectric constant κ 4% high and 24% (8 cases, and 2 with no value); Tauc gap 22% low and 29% (27 cases). Over amorphous materials of all sorts, they were 1% high and 2% for 50 bond lengths, and 1% high and 13% for 53 coordination numbers. Between like materials the Tauc gap did no better than predicting no change. There were too few cases to judge dielectric constant κ. No formation energy or thermal conductivity was compared.", "properties": {"density": {"bar": "met", "least_change_taken_as_resolved": "10%"}, "Young's modulus": {"bar": "missed, with an error in a change of 20%, against a bar of 13% and 44% for predicting no change", "least_change_taken_as_resolved": "22%"}, "refractive index": {"bar": "missed, with an error in a change of 11%, against a bar of 3.5% and 22% for predicting no change", "least_change_taken_as_resolved": "13%"}, "mean bond length": {"bar": "missed, with an error in a change of 2.7% among films, against a bar of 2% and 22% for predicting no change", "least_change_taken_as_resolved": "4%"}, "mean coordination number": {"bar": "missed, with an error in a change of 13% (15% among films), against a bar of 10% and 69% for predicting no change", "least_change_taken_as_resolved": "17%"}}, "failed": {"Tauc gap, between like materials": "an error in a change of 29%, against a bar of 9% and 24% for predicting no change"}}, "atoms_in_the_cell": {"Ge": 25, "Sb": 46, "Se": 14, "Te": 16}, "density_g_per_cm3": 5.605, "youngs_modulus_gpa": 27.998, "mean_coordination": 3.03, "mean_bond_length_angstrom": 2.72, "formation_energy_ev_per_atom": 0.052, "bulk_modulus_gpa": 23.515, "shear_modulus_gpa": 10.756, "failures": [], "structure_from_the_learned_potential": {"cubic_cell_side_angstrom": 14.483, "positions_angstrom": {"Ge": [[3.875, 3.543, 5.128], [14.247, 9.092, 7.214], [6.778, 4.483, 3.104], [11.943, 13.529, 5.53], [1.144, 13.759, 13.35], [9.278, 1.562, 3.593], [5.842, 13.857, 3.592], [14.169, 4.789, 12.299], [9.272, 3.069, 0.431], [3.997, 6.778, 4.263], [5.62, 10.296, 4.909], [3.853, 9.478, 6.567], [12.715, 1.174, 6.513], [10.549, 10.418, 11.893], [2.848, 13.247, 0.654], [9.059, 4.753, 2.265], [10.244, 6.876, 1.929], [7.887, 13.217, 7.831], [4.658, 8.83, 3.119], [14.424, 2.249, 12.266], [10.734, 12.309, 10.255], [0.455, 12.954, 4.064], [11.36, 9.161, 8.766], [10.43, 1.817, 9.843], [2.217, 11.93, 2.668]], "Sb": [[13.64, 0.758, 14.433], [3.373, 11.939, 10.032], [4.598, 1.942, 14.34], [2.234, 9.33, 2.08], [9.29, 13.998, 5.369], [7.9, 14.04, 13.112], [14.186, 2.307, 4.628], [12.794, 14.157, 3.074], [5.488, 13.866, 0.864], [5.67, 5.162, 10.394], [11.371, 4.948, 7.056], [4.341, 6.261, 13.901], [12.897, 7.407, 12.974], [14.263, 4.816, 6.058], [10.231, 6.776, 13.759], [3.627, 1.084, 4.065], [7.646, 9.283, 8.283], [2.41, 4.887, 3.297], [13.356, 12.649, 9.559], [0.838, 4.761, 0.273], [10.347, 2.194, 7.231], [6.848, 2.579, 10.074], [0.641, 3.806, 8.597], [8.769, 9.006, 2.866], [5.914, 5.338, 5.447], [6.432, 8.077, 1.309], [12.756, 0.83, 10.697], [14.349, 7.394, 0.905], [4.636, 4.299, 1.518], [13.061, 10.258, 12.87], [12.648, 6.282, 2.933], [3.895, 9.276, 11.118], [4.552, 0.904, 9.609], [8.794, 14.251, 10.303], [12.965, 3.724, 1.578], [11.36, 4.065, 13.632], [7.33, 2.407, 13.217], [13.455, 11.329, 5.622], [3.359, 4.309, 11.944], [6.179, 10.469, 14.131], [7.373, 3.094, 7.293], [0.816, 11.779, 11.593], [1.523, 0.268, 5.795], [9.773, 4.26, 10.768], [2.256, 7.396, 6.15], [11.406, 11.921, 1.825]], "Se": [[1.992, 1.011, 11.893], [10.258, 3.712, 4.074], [6.398, 9.47, 11.728], [0.841, 8.63, 4.367], [13.525, 9.701, 9.589], [11.879, 7.992, 6.801], [14.267, 1.273, 8.396], [13.708, 11.161, 0.719], [6.27, 11.453, 8.245], [6.934, 2.116, 3.616], [9.916, 0.968, 1.38], [10.216, 11.179, 8.106], [4.04, 12.214, 4.262], [10.139, 8.354, 10.638]], "Te": [[12.356, 5.071, 9.727], [6.937, 5.705, 12.889], [8.293, 12.198, 3.411], [9.239, 10.171, 14.084], [2.175, 11.241, 7.562], [3.374, 3.497, 7.726], [5.827, 0.317, 7.091], [3.21, 10.515, 13.819], [1.544, 6.224, 10.967], [11.421, 14.052, 13.079], [11.737, 9.978, 3.86], [7.823, 8.123, 5.5], [5.014, 8.066, 8.484], [5.338, 13.697, 11.845], [2.032, 1.315, 1.715], [8.588, 5.578, 8.418]]}}, "structure_relaxed_by_dft": {"cubic_cell_side_angstrom": 14.627, "positions_angstrom": {"Ge": [[4.05, 3.635, 5.136], [0.2, 9.758, 7.327], [6.891, 4.615, 3.226], [12.335, 14.167, 5.62], [1.044, 13.838, 13.588], [9.405, 1.687, 3.754], [5.685, 14.033, 3.76], [14.263, 4.786, 12.355], [9.367, 3.016, 0.503], [4.023, 6.917, 4.315], [5.444, 10.354, 4.92], [3.964, 9.699, 6.902], [12.99, 1.687, 6.718], [10.245, 10.638, 11.735], [2.759, 13.68, 0.865], [9.152, 4.75, 2.273], [10.339, 6.845, 1.745], [7.702, 12.793, 7.352], [4.641, 8.911, 3.067], [0.049, 2.227, 12.403], [10.952, 12.337, 9.975], [0.457, 13.192, 4.086], [11.612, 9.169, 8.653], [10.483, 1.714, 9.722], [2.229, 12.14, 2.756]], "Sb": [[13.655, 0.81, 14.517], [3.245, 11.653, 10.791], [5.005, 1.876, 14.368], [2.221, 9.528, 2.116], [9.702, 14.541, 5.76], [8.256, 14.019, 12.795], [14.55, 2.584, 4.726], [13.034, 14.488, 3.037], [5.445, 13.913, 0.904], [5.609, 4.933, 10.488], [11.961, 5.35, 6.989], [4.405, 6.095, 14.083], [13.029, 7.588, 13.019], [0.198, 5.045, 6.254], [10.391, 6.75, 13.72], [3.627, 1.283, 3.871], [7.413, 8.91, 8.452], [2.512, 4.965, 3.349], [13.548, 13.016, 9.562], [0.806, 4.877, 0.237], [10.216, 2.386, 7.159], [6.823, 2.331, 10.108], [0.96, 3.921, 8.815], [8.931, 8.977, 2.556], [6.027, 5.653, 5.562], [6.434, 8.067, 1.296], [12.886, 0.934, 10.702], [14.426, 7.531, 0.85], [4.782, 4.171, 1.598], [12.741, 10.453, 12.986], [12.716, 6.409, 2.868], [4.071, 8.966, 11.611], [4.633, 0.568, 9.64], [8.931, 14.195, 9.994], [13.07, 3.82, 1.602], [11.477, 4.023, 13.786], [7.639, 2.271, 13.215], [13.529, 11.768, 5.75], [3.303, 4.199, 12.104], [6.465, 10.531, 14.328], [7.319, 3.011, 7.376], [0.428, 11.867, 11.797], [1.637, 0.423, 5.727], [9.975, 4.198, 10.746], [2.26, 7.769, 6.149], [11.535, 12.258, 1.925]], "Se": [[1.995, 0.853, 12.04], [10.424, 3.833, 4.114], [6.63, 9.513, 11.928], [0.824, 8.946, 4.322], [13.789, 9.551, 9.57], [11.799, 7.967, 6.61], [0.036, 1.402, 8.531], [13.6, 11.191, 0.724], [6.191, 11.202, 8.496], [7.062, 2.256, 3.902], [9.991, 0.943, 1.565], [10.545, 11.171, 7.864], [3.895, 12.401, 4.513], [10.336, 8.496, 10.542]], "Te": [[12.537, 5.109, 9.785], [6.95, 5.665, 12.929], [7.597, 11.838, 4.633], [9.455, 10.046, 14.565], [2.275, 11.501, 7.952], [3.527, 3.449, 7.756], [5.742, 0.049, 6.988], [3.371, 10.656, 13.9], [1.606, 6.305, 11.198], [11.496, 14.268, 13.043], [11.632, 10.462, 4.074], [7.535, 8.341, 5.642], [4.773, 7.823, 8.656], [5.479, 13.709, 11.969], [1.902, 1.497, 1.561], [8.634, 5.395, 8.531]]}}, "run_times": ["melt and quench on a learned NEP in LAMMPS, and an anneal on PET-MAD-S 1.6, 6 runs (99 to 101 atoms): 1,115 to 1,563 s each on 4 vCPUs (AMD EPYC).", "r²SCAN+rVV10 relaxation in VASP, 6 runs (99 to 101 atoms): 308 to 3,507 s each on 16 vCPUs (AMD EPYC, Intel Xeon).", "r²SCAN response to a field in VASP (99 atoms): 6,851 s on 16 vCPUs (AMD EPYC).", "r²SCAN+rVV10 force constants in VASP (99 atoms): 702 s on 16 vCPUs (AMD EPYC).", "r²SCAN+rVV10 elastic constants in VASP, 6 runs (99 to 101 atoms): 770 to 1,296 s each on 16 vCPUs (AMD EPYC, Intel Xeon).", "HSE06 levels in VASP, 4 runs (99 to 101 atoms): 141 to 212 s each on 16 vCPUs (AMD EPYC, Intel Xeon).", "r²SCAN optical spectrum in VASP, 4 runs (99 to 101 atoms): 391 to 794 s each on 16 vCPUs (AMD EPYC, Intel Xeon).", "r²SCAN response to a field in VASP, with no result, 3 runs: 79 to 6,250 s each on 16 vCPUs (AMD EPYC, Intel Xeon)."]}